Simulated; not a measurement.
{"formula": "Gd3Ga5O12", "space_group": "Ia-3d", "property": "the elastic constants, and the bulk, shear and Young's moduli", "method": {"name": "small strains, starting from the crystal as relaxed in optB88-vdW", "program": "VASP 6.6.1", "run_in": "optB88-vdW", "as_run": ["VASP strained the relaxed crystal, in optB88-vdW."], "in_general": "The cell is strained slightly along each independent direction, its atoms are relaxed, and the elastic constants are read from the stresses, in the ground state's own method and magnetic order. The moduli are Hill's means for a dense polycrystal at 0 K. They say how a perfect crystal gives at first, and nothing of when it yields or breaks. Our DFT code, VASP or ABINIT gives the forces and stresses, and our own scripts fit the constants to them. Outside our DFT code they also relax the atoms, and they correct VASP's stress for its cutoff."}, "notes": ["VASP strained the relaxed crystal, in optB88-vdW."], "values": {"bulk_modulus_in_GPa": 159, "shear_modulus_in_GPa": 79, "Young's_modulus_in_GPa": 203}, "structure": {"cell": {"a": 12.471}, "sites": [["Gd", "24c", 0.125, 0, 0.25], ["Ga", "16a", 0, 0, 0], ["Ga", "24d", 0.375, 0, 0.25], ["O", "96h", 0.0281, 0.055, 0.6496]], "relaxed_in": "optB88-vdW", "starting_structure": "a measured one from the Crystallography Open Database"}, "notes_on_the_results": {"notes": ["Elastic constants in GPa (atoms relaxed under strains of about 1%, averaged over magnetic domains): C₁₁ = 259, C₁₂ = 109, C₄₄ = 81.7.", "A polycrystal, by Hill's mean: bulk modulus 159 GPa, shear modulus 78.9 GPa, Young's modulus 203 GPa, Poisson's ratio 0.29."]}, "run_times": {"this_calculation": ["The learned potential PET-OMat, finite-difference Hessian to precondition DFT's relaxation, 5 runs (80 atoms): 22 to 37 s each on 4 vCPUs (Intel Xeon), summing to 2.8 min.", "VASP, optB88-vdW relaxation in a fixed cell for the elastic constants, 5 runs (80 atoms, 3×3×3 k-mesh, spin-polarised): from 67 min (2 steps) to 2.9 h (3 steps) on 32 vCPUs, summing to 10 h.", "Together these used 335 vCPU-hours."]}}